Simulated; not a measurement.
{"formula": "LaRuC2", "space_group": "Amm2", "property": "orbital make-up of the electronic states", "method": {"name": "r²SCAN, with Löwdin's projections of the states", "program": "our DFT code", "known_error": "In our tests on 61 crystals, our DFT code and VASP agreed within 0.05 eV on a centre and 1 point on a share nine times in ten, but another choice of orbitals often changes a share by 10 to 60% of itself, and typically moves a centre by 0.1 eV, or by 0.3 for an early metal's d and 0.7 for a metal's p."}, "notes": ["Our DFT code projects the states on free atoms' orbitals, made orthogonal by Löwdin's method, and our own script averages over energy, so counts and shares are approximate.", "A shell's centre is the mean energy of the middle 80% of its filled states, over all its element's atoms, and its marks are the means around their 10% and 90% points. Its count includes its share of the bonds, so a formally empty shell has one too.", "Energies are from the Fermi level, and states are counted down to −12 eV, or −17 for La 5d and C 2p. A shell may have gaps between its marks, so its centre is a mean and needn't be a level. Weight in a distant band can pull a mark far out, and the centre too.", "Densities of states are of both spins, and are converged to about 5%, except beside narrow peaks and in dips. Those at the Fermi level are averaged over about 0.1 eV, so beside a steep edge they take in its tail.", "The rest of the states lies in shells that aren't named, such as most elements' outer s, or in no orbital, as between the atoms. Most metals' empty p shells aren't projected on, so their neighbours' counts and shares take in part of that weight.", "The d shell of La is wide enough to take in part of the neighbours' states, so its weight in the filled states and at the Fermi level can be too high.", "The f shell of La is empty in the free atom, so its count is mixed in from other states, and its weight in the filled states and at the Fermi level depends much on the projection."], "caution": "The crystal's structure or ground state is in some doubt; see the notes after the results.", "structure": {"cell": {"a": 4.098, "b": 4.747, "c": 6.262}, "sites": [["La", "2a", 0, 0, 0], ["Ru", "2b", 0.5, 0, 0.3813], ["C", "4e", 0.5, 0.1454, 0.7034]], "relaxed_in": "r²SCAN", "starting_structure": "a calculated one from the Alexandria database"}, "values": {"filled_shells": {"La 5d": {"electrons_per_atom": 1.8, "centre_eV": -3.27, "lower_mark_eV": -8.5, "upper_mark_eV": -0.9}, "La 4f": {"electrons_per_atom": 0.2, "centre_eV": -2.1, "lower_mark_eV": -5.8, "upper_mark_eV": -0.3}, "Ru 4d": {"electrons_per_atom": 7.0, "centre_eV": -2.68, "lower_mark_eV": -6.4, "upper_mark_eV": -0.8}, "C 2p": {"electrons_per_atom": 3.1, "centre_eV": -5.08, "lower_mark_eV": -9.7, "upper_mark_eV": -1.7}}, "states_at_the_fermi_level_per_eV_per_atom": 0.36, "mean_states_per_eV_per_atom_in_ranges_from_the_fermi_level": {"−1.5 to 0 eV": 0.52, "−0.3 to 0 eV": 0.33, "0 to 0.3 eV": 0.49, "0 to 1.5 eV": 0.47}, "shares_at_the_fermi_level_percent": {"Ru 4d": 51, "C 2p": 21, "La 5d": 16, "La 4f": 5, "the rest": 7}, "states_at_the_fermi_level_per_eV_per_atom_of_its_element": {"La 5d": 0.23, "La 4f": 0.077, "Ru 4d": 0.73, "C 2p": 0.15}}, "ground_state": {"method": "r²SCAN", "program": "our DFT code", "energy_above_hull_meV_per_atom": 44, "magnetic_order": "none"}, "notes_on_the_results": {"notes": ["Within 1.5 eV of the Fermi level the density of states, per eV and atom and averaged over about 0.1 eV, is highest (0.90) at −1.30 eV. Within 1.5 eV of the Fermi level it is lowest (0.20) at −0.75 eV.", "The remaining notes are on the crystal's structure and ground state.", "Another structure of this formula, one built by analogy with a form of GdRuC₂, in space group Cmcm, lies 18 meV per atom below the crystal."]}, "run_times": {"this_property": ["Our DFT code, r²SCAN single point with density of states (4 atoms, 9×9×9 k-mesh, 4,624-point k-mesh for the density of states): 41 s on 4 vCPUs (AMD EPYC)."]}}